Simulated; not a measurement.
{"material": "amorphous Ti₃₅Te₆₅ oxide", "nominal_atomic_percent": {"O": 66.67, "Te": 21.67, "Ti": 11.67}, "how_its_cells_were_made": "The learned potential PET-MAD-S 1.6 cooled 6 melts of about 102 atoms (starting temperature 3000 to 3800 K) at 65 to 84 K/ps, with its pressure corrected to DFT's, to 45% of their starting temperature, and then to 300 K in a few ps. VASP, in r²SCAN+rVV10 without spin, then relaxed each glass's atoms and volume at 0 K. Springs kept the hot anions from pairing. So fast a quench leaves more disorder than a real glass has, and the composition may really crystallise or unmix.", "cell": "Number 6 of 6. One cell's values scatter about the glass's.", "atoms_in_the_cell": {"O": 68, "Te": 22, "Ti": 12}, "structure": {"method": "A learned potential's quench, last relaxed in r²SCAN+rVV10 by our DFT code.", "cubic_cell_side_angstrom": 11.49, "positions_angstrom": {"O": [[7.45, 8.31, 5.14], [8.25, 1.39, 6.35], [5.58, 1.5, 2.1], [3.98, 9.71, 5.33], [2.25, 7.33, 8.7], [1.64, 9.36, 6.41], [6.67, 9.22, 2.93], [8.22, 3.52, 9.51], [10.07, 1.06, 3.8], [3.55, 1.06, 10.03], [10.97, 2.53, 1.72], [7.01, 6.13, 7.17], [11.13, 4.26, 8.74], [6.4, 5.95, 10.01], [4.53, 5.68, 8.03], [8.56, 6.35, 0.18], [10.22, 11.45, 1.22], [10.4, 5.53, 2.14], [2.22, 4.4, 8.37], [8.18, 6.94, 2.88], [2.77, 9.79, 10.15], [9.36, 3.82, 6.61], [6.65, 3.48, 6.76], [5.56, 10.37, 10.01], [1.01, 0.37, 10.4], [0.76, 2.98, 4.16], [10.75, 9.69, 6.09], [11.41, 7.15, 9.54], [3.9, 3.49, 2.65], [1.42, 3.64, 10.9], [3.03, 6.57, 2.92], [0.61, 0.6, 5.6], [4.58, 1.87, 7.63], [9.18, 6.12, 8.54], [0.08, 5.52, 4.44], [7.24, 8.48, 8.75], [2.2, 0.21, 7.68], [4.05, 10.57, 0.7], [10.66, 2.16, 10.09], [2.72, 1.71, 1.08], [9.36, 8.42, 10.27], [7.77, 11.17, 8.54], [1.01, 8.21, 2.19], [9.66, 3.88, 3.84], [6.47, 10.68, 5.94], [11.35, 7.07, 6.87], [7.89, 0.08, 2.83], [7.89, 5.31, 4.86], [2.9, 7.2, 5.87], [3.42, 7.83, 0.54], [0.29, 9.64, 8.66], [5.14, 10.95, 3.52], [10.85, 0.43, 8.05], [1.53, 4.39, 1.86], [6.96, 4.17, 0.52], [6.4, 8.4, 11.45], [4.61, 7.85, 9.51], [5.22, 5.17, 5.19], [5.16, 2.36, 4.82], [7.86, 1.45, 11.44], [1.5, 10.8, 1.31], [0.28, 8.96, 11.34], [2.65, 4.66, 5.13], [9.93, 7.51, 4.57], [5.15, 7.49, 4.34], [11.48, 10.29, 3.48], [5.4, 7.96, 6.78], [9.83, 8.69, 1.51]], "Te": [[9.26, 1.4, 2.01], [2.89, 3.6, 0.89], [4.81, 3.5, 6.41], [0.88, 4.26, 5.57], [0.21, 8.2, 5.37], [8.19, 11.07, 6.69], [7.37, 9.77, 10.12], [2.86, 8.35, 2.26], [3.16, 5.77, 9.29], [10.7, 0.29, 9.96], [10.09, 7.78, 8.34], [3.96, 0.26, 8.39], [6.71, 6.34, 0.33], [0.92, 2.94, 9.25], [10.26, 7.39, 0.14], [6.89, 2.84, 10.69], [4.14, 1.72, 3.31], [8.09, 3.3, 5.31], [8.56, 8.67, 3.53], [3.51, 8.71, 6.88], [6.27, 11.04, 1.98], [0.44, 0.66, 3.76]], "Ti": [[9.36, 4.35, 8.39], [0.59, 10.87, 7.04], [3.76, 6.22, 4.58], [6.57, 6.58, 5.51], [11.49, 9.87, 1.62], [6.04, 7.05, 8.45], [2.66, 0.03, 0.01], [5.72, 9.43, 4.74], [4.41, 9.06, 10.83], [9.53, 5.77, 3.71], [1.24, 8.67, 9.77], [11.35, 3.99, 2.63]]}}, "density": {"method": "The volume that VASP's r²SCAN+rVV10 gave after the learned potential's quench.", "known_error": "It was 4% from the measured density (root mean square) in 45 oxide glasses and dense films.", "g_per_cm3": 4.89}, "thermal_conductivity": {"method": "Calculated by the harmonic theory of Allen and Feldman, in r²SCAN+rVV10 without spin, by our plane-wave PAW DFT code. That relaxed the cell's atoms again at its volume, to 0.003 eV/Å, and found its force constants by perturbation theory, at 500 eV and Γ. They were interpolated to 4×4×4 wavevectors, with the long-ranged forces of the Born charges. A mode's diffusivity sums its couplings to the others by the heat flux, and we gave that sum's delta function a Gaussian's standard deviation of 1 meV, which is four spacings of the lower half of the modes. The modes have Bose–Einstein statistics, and the structure is frozen at every temperature. Anharmonicity, the long free paths of sound waves, any electrons' heat and a film's interfaces are left out.", "known_error": "It usually reads low, and it failed its check on films. For about 55 bulk oxide glasses at room temperature, it gave a median 0.8 of the measured value, and 0.65 to 1.1 for eight in ten. About a quarter of those were measured as diffusivities, which we multiplied by our own heat capacities. For 19 oxide and nitride films the median was 0.8 too, but that range was 0.5 to 1.6, and it predicted the changes between one laboratory's films no better than assuming none. In–Zn and In–Ga–Zn oxides read 0.45 to 0.75, and no oxide of Hf or Zr could be checked. Other temperatures are nearly unchecked, and the cold values can be much lower still, as Si₃N₄'s was at 100 K.", "at_300_k_w_per_m_k": 0.602, "along_x_y_and_z_at_300_k_w_per_m_k": [0.636, 0.614, 0.555], "by_temperature_w_per_m_k": {"100 K": 0.315, "150 K": 0.423, "200 K": 0.502, "250 K": 0.56, "300 K": 0.602, "400 K": 0.656, "500 K": 0.687, "600 K": 0.705}}, "dielectric_response": {"method": "Perturbation theory in r²SCAN+rVV10 by our DFT code, on a shifted 2×2×2 mesh, with the ions' part from the harmonic modes at Γ. One soft mode can dominate that part in a cell.", "known_error": "These weren't themselves checked against measurements. In 356 oxide cells both constants were a median 2% above those of a method in VASP, whose static constant erred by about 25% against measured oxides. That one was 1.6 to 1.8 times too high for five of nine films with much La or Zr, and only 0.4 to 0.6 of the four highest measured constants, those of Nb₂O₅, SrTa₂O₆, LaLuO₃ and a bismuth borate.", "electronic_dielectric_constant": 4.73, "static_dielectric_constant": 34.4, "mean_born_charges_e": {"O": -2.36, "Te": 4.46, "Ti": 5.2}}, "run_times": ["r²SCAN+rVV10 relaxation, perturbation theory with a field and Allen–Feldman sums in our DFT code (102 atoms): 821 s on 16 vCPUs (AMD EPYC)."]}